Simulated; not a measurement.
{"reaction": "[VOF(H₂O)₄]⁺ + F⁻ ⇌ [VOF₂(H₂O)₃] + H₂O", "what": "Binding of F⁻, to give V(IV) with 2 × fluoride, at a net charge of 0", "ligand": {"name": "fluoride", "as_a_neutral_molecule": "HF", "SMILES_without_its_movable_protons,_and_with_its_donors_numbered": "[F-:1]"}, "about": "An equilibrium in water at 25 °C and infinite dilution, of the sort that decides what wet etches, cleans and polishes dissolve and keep in solution. A complex here has one central atom, and is given in its lowest form found, with whatever number of bound waters that has. Ions and ligands are crossed to fill series, so many of these species would really precipitate, polymerise or react further, or form too slowly to be seen, and none of that is considered.", "series": ["Binding of F⁻, to give M(IV) with 2 × fluoride, at a net charge of 0", "Binding of L, with a charge of −1, to give V(IV) with 2 × L, at a net charge of 0", "Binding of F⁻, to give V(IV) with n × fluoride, at a net charge of +2 − n"], "method": {"solvent": "There are two models of the water, both inside a continuum. The fuller one gives each solute 12 explicit outer waters, beyond any that are bound to its centre. The other has no outer waters. The continuum has no hydrogen bonds, and hydrates small or highly charged ions too weakly, so without outer waters a reaction that neutralises charge is often too favourable by many powers of ten.", "structures": "The learned potential OrbMol-v2, with a cheap continuum and corrections from DFT, searched the number of bound waters, the donors, the protons' places, the shape and the conformation. The lowest forms were then relaxed in B3LYP-D4 by PySCF, in C-PCM water with SMD's radii, with def2-SVP on H to F, def2-TZVP on heavier atoms (less the main groups' f functions), and diffuse functions on N, chalcogens and halogens. They were ranked by their free energy in ωB97M-V, the main method, less 8 kJ/mol for each bound water, which is our estimate of its gain from outer waters. The lowest was given outer waters, as were any close second and any likely form with one or two more bound waters, which may last only among outer ones. The lowest of those was then taken, by that method and the potential's vibrations, or by DFT's own where those were in doubt. It's used in every method. The model with no outer waters uses the form from which that cluster was begun, which needn't be its own lowest. Except under its clusters, a species is described below as it is with no outer waters.", "outer_waters": "The learned potential searched about 250 arrangements of the outer waters on that form, and B3LYP-D4 relaxed the whole of the likeliest cluster in which the solute keeps its protons and ligands. Its vibrations are from one-sided differences of DFT's forces, less the potential's estimate of their anharmonic error. A solute X has the chemical potential of X(H₂O)₁₂, less that of (H₂O)₁₂ at a twelfth of the liquid's concentration. One minimum so stands for the liquid's many arrangements. Bound waters may come off as it relaxes, which leaves more than 12 outer ones, and those further ones are subtracted at water's own chemical potential. The solute's conformation isn't searched again among the waters, so it may keep an inner hydrogen bond that they would really open. A free ligand, or an ion with only water's ligands, usually has the mean of two or three independent searches. Any CCSD(T) value with outer waters is ωB97M-V's, plus what CCSD(T) changes in the reaction without them, in which each proton is for this counted as H₃O⁺ less H₂O. There is none if a species has another form among the waters.", "free_energies": "All methods share the terms for nuclear motion: a rigid rotor with B3LYP-D4's unscaled harmonic vibrations, from differences of its forces, with Grimme's free-rotor entropy for modes under about 100 cm⁻¹. Small imaginary wavenumbers, which waters' nearly free turns often give, count as real. The terms include the spin's multiplicity and the symmetry number, which for a complex and its clusters is that of its donors on the nearest ideal polyhedron, halved if it's chiral and its ligand isn't. A linear complex has the whole molecule's, if that is larger. Other forms, conformers and orbital degeneracy aren't counted. Solutes are at 1 mol/L, and water is the pure liquid.", "energies": "Final energies are single points by PySCF, in the def2-TZVPD basis with density fitting, in SMD's continuum of water at 25 °C, with SMD18's radii for Br and I and at least 2 Å for each metal. Elements past Kr have def2's scalar-relativistic core potentials, and there is no other relativity, no spin–orbit coupling and no counterpoise correction. The second continuum is C-PCM, with 1.2 times the van der Waals radii (1.32 Å for H, and at least 2.4 Å for metals) and no surface tensions. The values in a vacuum are on the same structures. There most ions with two or more negative charges don't bind their last electrons, which only the basis holds in. Open shells are unrestricted. Several fillings of the centre's open shell were tried where its levels lie close.", "water": "With outer waters, a water molecule's chemical potential is the step from (H₂O)₁₂ to (H₂O)₁₃, by the means of about 16 searches of each. Without them, it's that of one molecule in the continuum, at 55.34 mol/L.", "properties": "Charges, spins and Wiberg's bond orders are of ωB97M-V's orbitals in SMD, in intrinsic atomic orbitals that are built on the free atoms' Hartree–Fock orbitals. The frontier levels are that calculation's too, where the lowest empty one is often a diffuse state, and the dipole is about the centre of mass.", "tests": "Of 464 species that were searched again with twice the starts, 13 came out over 14 kJ/mol lower with outer waters, which is 2.5 powers of ten in a constant, and 13 as much higher. The largest fall was 25 kJ/mol. Of 925 searches of outer waters on ions that had several, 1 ended over 25 kJ/mol above their middle one, or the lower of two. Such a stray is left out, but wouldn't be noticed in a complex with a ligand, which nearly always has only one. In 189 reactions with no outer waters, ωB97M-V/def2-QZVPPD was 2.9 kJ/mol from the main method on average (4.2% of their free energies' mean size). In 189 reactions with no outer waters, ωB97M-V by Psi4 was 0.9 kJ/mol from the main method on average (1.3% of their free energies' mean size).", "runs": "The runs below include those on rival forms, whose warnings needn't apply to the forms that are used."}, "results": [{"model": "with 12 outer waters", "equation": "[VOF(H₂O)₄]⁺ + F⁻ ⇌ [VOF₂(H₂O)₃] + H₂O", "known_error": "Against 553 binding constants that were measured, or follow from measured constants, ωB97M-V's values with 12 outer waters were 2.5 powers of ten off on average (50% of their mean size), with a mean error of +1.8. The other methods' average misses were: PBE0-D3(BJ) 3.3, r²SCAN-D4 2.9, CCSD(T) 2.5 (on 131). Between like-charged cases that differ only in the ion or the ligand, the 2741 changes were off by 67% of their measured mean size, and 92% of the 1754 of a power of ten or more had the right sign. Within one oxidation state, the 2708 changes were off by 67% of their measured mean size, and 92% of the 1736 of a power of ten or more had the right sign. The check of ωB97M-V, whose marks were 2 powers of ten, 50% and 85%, was missed. For the 270 with a ligand that we class, like this one, as binding by one donor, the mean error was +0.3, with a standard deviation of 1.9. For the 47 with this case's charges, the mean error was +0.0, with a standard deviation of 2.1. For the 6 with this ion, the mean error was +0.5, with a standard deviation of 1.4. For the 44 with this ligand, the mean error was +0.1, with a standard deviation of 1.5.", "scatter": "Independent searches of one solute's outer waters scatter by about 6 kJ/mol, which here is a standard deviation of about 1.5 in the value.", "log₁₀ K of binding": {"ωB97M-V": 2.7, "PBE0-D3(BJ)": 2.4, "r²SCAN-D4": 2.3}, "agreement": "The 3 methods agree in sign, and span 0.4, or 15% of ωB97M-V's value. They share the structures and the model of the water, whose errors aren't in that spread."}, {"model": "with no outer waters", "equation": "[VOF(H₂O)₄]⁺ + F⁻ ⇌ [VOF₂(H₂O)₃] + H₂O", "known_error": "Against 553 binding constants that were measured, or follow from measured constants, ωB97M-V's values with no outer waters were 9.3 powers of ten off on average (185% of their mean size), with a mean error of +9.3. The other methods' average misses were: PBE0-D3(BJ) 10.0, r²SCAN-D4 10.1, LC-ωPBE-D3(BJ) 10.4, CCSD(T) 9.1 (on 188). Between like-charged cases that differ only in the ion or the ligand, the 2741 changes were off by 121% of their measured mean size, and 93% of the 1754 of a power of ten or more had the right sign. Within one oxidation state, the 2708 changes were off by 120% of their measured mean size, and 93% of the 1736 of a power of ten or more had the right sign. The check of ωB97M-V, whose marks were 2 powers of ten, 50% and 85%, was missed. For the 270 with a ligand that we class, like this one, as binding by one donor, the mean error was +6.9, with a standard deviation of 5.1. For the 47 with this case's charges, the mean error was +7.4, with a standard deviation of 4.2. For the 6 with this ion, the mean error was +13.8, with a standard deviation of 3.5. For the 44 with this ligand, the mean error was +14.4, with a standard deviation of 3.7.", "log₁₀ K of binding": {"ωB97M-V": 18.8, "PBE0-D3(BJ)": 18.9, "r²SCAN-D4": 20.3, "LC-ωPBE-D3(BJ)": 17.9}, "agreement": "The 4 methods agree in sign, and span 2.4, or 13% of ωB97M-V's value. They share the structures and the model of the water, whose errors aren't in that spread.", "in_another_continuum": {"ωB97M-V in C-PCM": 20.9}}], "free_energy's_parts_kJ_per_mol": {"ωB97M-V energy in a vacuum": -668.5, "ωB97M-V SMD solvation": 566.1, "B3LYP-D4 nuclear motion, with spin and symmetry": -4.9, "total with no outer waters": -107.3, "ωB97M-V change to the model with outer waters": 91.9, "total with 12 outer waters": -15.4}, "species": [{"species": "[VOF(H₂O)₄]⁺", "spin": "doublet", "spins_tried": ["doublet"], "ωB97M-V_⟨S²⟩": 0.766, "coordination_number": 6, "shape": "distorted octahedral", "opposite_each_other": ["F and H₂O", "H₂O and H₂O", "H₂O and O"], "bonds_to_the_centre": [{"donor": "F", "B3LYP-D4_lengths_Å": [1.846], "ωB97M-V_bond_orders": [0.58]}, {"donor": "O", "B3LYP-D4_lengths_Å": [1.585], "ωB97M-V_bond_orders": [2.09]}, {"donor": "H₂O", "B3LYP-D4_lengths_Å": [2.065, 2.091, 2.11, 2.278], "ωB97M-V_bond_orders": [0.33, 0.31, 0.28, 0.16]}], "ωB97M-V_charges_e": {"V": 1.47, "F": -0.62, "H₂O, on average": 0.17, "O": -0.52}, "ωB97M-V_spin_on_the_centre": 1.11, "most_positive_proton": {"on": "O", "ωB97M-V_charge_e": 0.448, "B3LYP-D4_bond_length_Å": 0.972}, "ωB97M-V_levels_eV": {"highest filled": -10.184, "lowest empty": 0.2}, "ωB97M-V_dipole_D": 13.73, "ωB97M-V_SMD_solvation_energy_kJ_per_mol": -392.1, "B3LYP-D4_zero_point_energy_kJ_per_mol": 274.9, "symmetry_number": 1, "searched": {"relaxations by the learned potential": 396, "constitutions ranked by DFT": 20, "forms that DFT began to relax": 14}, "other_forms": [{"form": "[VOF(H₂O)₃]⁺", "spin": "doublet", "shape": "square pyramidal", "donors": {"F": 1, "O": 1, "H₂O": 3}, "free_energy_above_it_with_no_outer_waters_kJ_per_mol": {"ωB97M-V": 9.5, "PBE0-D3(BJ)": 4.7, "r²SCAN-D4": 10.3, "LC-ωPBE-D3(BJ)": 4.4}}], "its_clusters_with_outer_waters": [{"hydrogen_bonds_given_to_the_outer_waters": 8, "hydrogen_bonds_taken_from_them": 3, "ωB97M-V_charge_on_them_e": 0.5, "B3LYP-D4_bonds_to_the_centre_Å": {"F": [1.89], "O": [1.591], "H₂O": [2.027, 2.058, 2.105, 2.31]}, "ωB97M-V_chemical_potential_less_that_with_no_outer_waters_kJ_per_mol": -31.6}]}, {"species": "F⁻", "spin": "singlet", "ωB97M-V_most_negative_donor's_charge_e": -1.0, "ωB97M-V_levels_eV": {"highest filled": -10.196, "lowest empty": 3.901}, "ωB97M-V_dipole_D": 0.0, "ωB97M-V_SMD_solvation_energy_kJ_per_mol": -358.7, "B3LYP-D4_zero_point_energy_kJ_per_mol": 0.0, "symmetry_number": 1, "its_clusters_with_outer_waters": [{"hydrogen_bonds_given_to_the_outer_waters": 0, "hydrogen_bonds_taken_from_them": 5, "ωB97M-V_charge_on_them_e": -0.36, "ωB97M-V_chemical_potential_less_that_with_no_outer_waters_kJ_per_mol": -73.5}, {"hydrogen_bonds_given_to_the_outer_waters": 0, "hydrogen_bonds_taken_from_them": 4, "ωB97M-V_charge_on_them_e": -0.35, "ωB97M-V_chemical_potential_less_that_with_no_outer_waters_kJ_per_mol": -68.4}, {"hydrogen_bonds_given_to_the_outer_waters": 0, "hydrogen_bonds_taken_from_them": 4, "ωB97M-V_charge_on_them_e": -0.33, "ωB97M-V_chemical_potential_less_that_with_no_outer_waters_kJ_per_mol": -70.5}]}, {"species": "[VOF₂(H₂O)₃]", "spin": "doublet", "spins_tried": ["doublet"], "ωB97M-V_⟨S²⟩": 0.763, "coordination_number": 6, "shape": "distorted octahedral", "opposite_each_other": ["F and F", "H₂O and H₂O", "H₂O and O"], "bonds_to_the_centre": [{"donor": "F", "B3LYP-D4_lengths_Å": [1.881, 1.881], "ωB97M-V_bond_orders": [0.51, 0.51]}, {"donor": "O", "B3LYP-D4_lengths_Å": [1.595], "ωB97M-V_bond_orders": [2.02]}, {"donor": "H₂O", "B3LYP-D4_lengths_Å": [2.081, 2.082, 2.415], "ωB97M-V_bond_orders": [0.31, 0.31, 0.12]}], "ωB97M-V_charges_e": {"V": 1.48, "F, on average": -0.67, "O": -0.58, "H₂O, on average": 0.15}, "ωB97M-V_spin_on_the_centre": 1.08, "most_positive_proton": {"on": "O", "ωB97M-V_charge_e": 0.44, "B3LYP-D4_bond_length_Å": 0.972}, "ωB97M-V_levels_eV": {"highest filled": -9.583, "lowest empty": 0.583}, "ωB97M-V_dipole_D": 10.21, "ωB97M-V_SMD_solvation_energy_kJ_per_mol": -153.9, "B3LYP-D4_zero_point_energy_kJ_per_mol": 211.2, "symmetry_number": 2, "searched": {"relaxations by the learned potential": 132, "constitutions ranked by DFT": 12, "forms that DFT began to relax": 6}, "other_forms": [{"form": "[VOF₂(H₂O)₂]", "spin": "doublet", "shape": "trigonal bipyramidal", "donors": {"F": 2, "H₂O": 2, "O": 1}, "free_energy_above_it_with_no_outer_waters_kJ_per_mol": {"ωB97M-V": -7.9, "PBE0-D3(BJ)": -13.7, "r²SCAN-D4": -7.6, "LC-ωPBE-D3(BJ)": -12.7}}], "B3LYP-D4_harmonic_wavenumbers_cm⁻¹": "76 88 110 116 138 142 160 167 181 188 234 266 270 324 347 385 442 460 463 505 525 628 672 1013 1563 1574 1580 3735 3736 3766 3809 3810 3846", "B3LYP-D4_atoms_Å": "V 0.000 0.000 0.000; F 1.269 0.946 1.015; F -1.757 -0.534 -0.408; O 0.881 -0.744 -1.102; O -1.338 1.108 1.678; O 0.030 -1.478 1.465; O -0.368 1.761 -1.048; H -0.979 1.963 1.962; H -2.240 1.296 1.375; H -0.836 -1.845 1.712; H 0.473 -1.240 2.298; H -0.007 2.574 -0.655; H -1.300 1.946 -1.254", "forms_compared_with_outer_waters": {"about": "Each is from its own search, and as DFT left it. Their free energies are by ωB97M-V and the learned potential's vibrations, and are unsure by about 10 kJ/mol. ", "forms": [{"form": "[VOF₂(H₂O)₃]", "spin": "doublet", "shape": "octahedral", "donors": {"F": 2, "O": 1, "H₂O": 3}, "free_energy_kJ_per_mol": 0}, {"form": "[VOF₂(H₂O)₂]", "spin": "doublet", "shape": "trigonal bipyramidal", "donors": {"F": 2, "H₂O": 2, "O": 1}, "free_energy_kJ_per_mol": 19}]}, "its_clusters_with_outer_waters": [{"hydrogen_bonds_given_to_the_outer_waters": 4, "hydrogen_bonds_taken_from_them": 5, "ωB97M-V_charge_on_them_e": 0.1, "B3LYP-D4_bonds_to_the_centre_Å": {"F": [1.907, 1.927], "O": [1.59], "H₂O": [2.021, 2.052, 2.49]}, "ωB97M-V_chemical_potential_less_that_with_no_outer_waters_kJ_per_mol": -19.5}], "the_first_cluster's_B3LYP-D4_atoms_Å": "V 0.000 0.000 0.000; F 1.790 0.230 0.617; F -1.860 0.462 -0.203; O 0.101 -1.332 -0.863; O -0.148 2.105 1.322; O -0.435 -0.762 1.821; O 0.445 1.370 -1.462; H 0.422 2.774 0.907; H -1.041 2.481 1.284; H -1.237 -0.433 2.324; H 0.313 -0.793 2.491; H 1.036 2.140 -1.228; H -0.355 1.736 -1.920; O -2.456 0.158 3.284; H -2.966 0.761 2.688; H -3.085 -0.529 3.551; O 3.359 2.312 1.262; H 3.343 2.585 2.213; H 2.767 1.531 1.188; O 4.234 2.428 -2.479; H 4.743 2.024 -1.744; H 3.466 2.833 -2.027; O 1.354 -0.714 3.767; H 2.317 -0.750 3.549; H 1.173 0.228 3.982; O 2.084 3.385 -0.846; H 1.760 4.295 -0.774; H 2.556 3.180 0.003; O 5.435 1.300 -0.167; H 4.803 1.748 0.451; H 6.323 1.538 0.138; O -3.645 1.696 1.367; H -3.443 2.644 1.390; H -3.016 1.312 0.715; O 0.674 1.968 3.970; H 0.320 2.050 3.053; H -0.038 2.262 4.558; O 3.217 2.962 3.913; H 3.235 3.915 4.086; H 2.275 2.692 4.037; O -1.991 2.005 -2.431; H -2.252 1.487 -1.640; H -2.298 2.908 -2.255; O 4.140 -1.112 0.465; H 3.238 -0.732 0.400; H 4.720 -0.370 0.186; O 4.066 -0.809 3.208; H 4.406 0.084 3.371; H 4.162 -0.938 2.230"}], "run_times": ["a search by a learned potential (OrbMol-v2, with a cheap continuum), with single points by B3LYP-D4 in C-PCM water in PySCF, 2 runs (3 to 18 atoms): 18 to 183 s each on 8 vCPUs (AMD EPYC).", "relaxation of the likeliest forms by B3LYP-D4 in C-PCM water, in PySCF, 4 runs (12 to 15 atoms): 150 to 625 s each on 8 vCPUs (AMD EPYC).", "a search by a learned potential (OrbMol-v2, with a cheap continuum), with single points and forces by B3LYP-D4 in C-PCM water in PySCF, 3 runs (13 to 15 atoms): 187 to 293 s each on 8 vCPUs (AMD EPYC, Intel Xeon).", "relaxation of the likeliest forms by B3LYP-D4 in C-PCM water, in PySCF (3 atoms): 17 s on 4 vCPUs (AMD EPYC).", "vibrations by B3LYP-D4 in C-PCM water, in PySCF, 2 runs (3 to 10 atoms): 5 to 232 s each on 4 vCPUs (AMD EPYC).", "def2-TZVPD single points in PySCF, in four functionals in SMD water, and in ωB97M-V also in C-PCM and a vacuum, 9 runs (1 to 15 atoms): 8 to 811 s each on 4 vCPUs (AMD EPYC).", "vibrations by B3LYP-D4 in C-PCM water, in PySCF, 3 runs (12 to 15 atoms): 148 to 310 s each on 16 vCPUs (AMD EPYC).", "a search of outer waters by a learned potential (OrbMol-v2, with a cheap continuum), 6 runs (37 to 51 atoms): 409 to 1,141 s each on 32 vCPUs (AMD EPYC, Intel Xeon).", "relaxation with outer waters by B3LYP-D4 in C-PCM water, in PySCF, 6 runs (37 to 51 atoms): 219 to 1,596 s each on 16 vCPUs (AMD EPYC, Intel Xeon).", "vibrations with outer waters by B3LYP-D4 in C-PCM water, in PySCF, 9 runs (37 to 51 atoms): 590 to 1,543 s each on 32 vCPUs (AMD EPYC, Intel Xeon).", "def2-TZVPD single points in PySCF, in three functionals in SMD water, 3 runs (46 to 51 atoms): 1,127 to 1,469 s each on 16 vCPUs (AMD EPYC).", "single point by B3LYP-D4 in C-PCM water, in PySCF (1 atoms): 10 s on 4 vCPUs (AMD EPYC).", "def2-TZVPD single points in PySCF, in three functionals in SMD water, 3 runs (37 atoms): 510 to 528 s each on 8 vCPUs (AMD EPYC)."]}